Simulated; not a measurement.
{"formula": "Ru2Si3", "space_group": "Pbcn", "property": "a calculation that gave no result", "of": {"calculation": "band gap's change with temperature"}, "method": {"name": "the non-adiabatic theory of Allen, Heine and Cardona, with r²SCAN's electrons and harmonic phonons from displaced atoms in a supercell", "program": "VASP 6.6.1, and our DFT code for the ground state and the response to a field"}, "notes": ["The remaining notes are on the crystal's structure and ground state.", "In an intermetallic compound, boride, carbide or silicide of a transition metal, the gap in r²SCAN can be too wide as well as too narrow."], "caution": "The crystal's structure or ground state is in some doubt; see the notes after the results.", "structure": {"cell": {"a": 11.084, "b": 8.946, "c": 5.536}, "sites": [["Ru", "4c", 0, 0.0399, 0.25], ["Ru", "4c", 0, 0.5761, 0.25], ["Ru", "8d", 0.2456, 0.1877, 0.2372], ["Si", "8d", 0.0739, 0.2062, 0.9428], ["Si", "8d", 0.1328, 0.3972, 0.3964], ["Si", "8d", 0.1792, 0.0631, 0.5869]], "relaxed_in": "r²SCAN", "starting_structure": "a calculated one from the Materials Project"}, "ground_state": {"method": "r²SCAN", "program": "our DFT code", "energy_above_hull_meV_per_atom": 0, "magnetic_order": "none"}, "notes_on_the_results": {"notes": ["The script that sets up and analyses its runs stopped with an error, which tells nothing about the crystal or the program.", "The remaining notes are on the crystal's structure and ground state.", "Learned potentials relaxed some other structures of this formula and put them higher, and DFT didn't calculate them, so one may still be lower."]}, "run_times": {"this_calculation": ["Our DFT code, r²SCAN DFPT permittivity and Born charges with their ground state (40 atoms, 90 k-points, further k-points of its own for the field's response): 7.2 min on 16 vCPUs (AMD EPYC)."]}}